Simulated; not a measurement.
{"formula": "KFeF4", "space_group": "Cmcm", "property": "magnetic ground state among collinear orders", "method": {"name": "r²SCAN+U (U = 2.5 eV on Fe)", "program": "dft", "known_error": "On oxides and halides with a U in our tests, it told rightly whether a magnet has a net moment or is an antiferromagnet in 158 of 184, missed measured ordered moments by 0.3 μB on average, and gave an order to 10 of 11 that really have none. Its competing phases and elements may have used one too. Put on one zero, their energies agreed within 0.13 meV per atom in nine of ten, but about one magnetic run in fifty ended in another state."}, "notes": ["The moments are spins alone, and a site's is that within a sphere whose radius is about 0.4 of its atom's shortest bond.", "A label such as F3 counts that element's sites, in the structure's order.", "In our tests on five chlorides and bromides, the gap in r²SCAN with a U was up to 1.5 eV too narrow. We have tested no fluoride, whose gap may be several eV too narrow."], "caution": "Some of these results are doubtful; see the notes after them.", "structure": {"cell": {"a": 3.942, "b": 12.135, "c": 7.661}, "sites": [["K", "4c", 0, 0.2712, 0.25], ["Fe", "4a", 0, 0, 0], ["F", "4b", 0, 0.5, 0], ["F", "4c", 0, 0.0379, 0.25], ["F", "8f", 0, 0.1518, 0.5508]], "relaxed_in": "r²SCAN+U (U = 2.5 eV on Fe)", "starting_structure": "a calculated one from the Materials Project"}, "values": {"magnetic_order": "antiferromagnetic", "kind_of_order_is_decided_in_this_method": true, "net_moment_μB_per_formula_unit": 0.0, "site_moments_μB": {"Fe": [4.03, -4.03], "F3": [0.11, -0.11]}, "list_of_orders": [{"order": "the ground state's order (spins opposed in all of the Fe–Fe pairs at 3.83 Å, all at 3.96 Å and half at 6.38 Å)", "energy_meV_per_magnetic_atom": -94}, {"order": "spins opposed in half of the Fe–Fe pairs at 3.83 Å, all at 3.96 Å and half at 6.38 Å", "energy_meV_per_magnetic_atom": -74}, {"order": "spins opposed in none of the Fe–Fe pairs at 3.83 Å, all at 3.96 Å and half at 6.38 Å", "energy_meV_per_magnetic_atom": -54}, {"order": "spins opposed in all of the Fe–Fe pairs at 3.83 Å, none at 3.96 Å and all at 6.38 Å", "energy_meV_per_magnetic_atom": -41}, {"order": "parallel spins", "energy_meV_per_magnetic_atom": 0}]}, "ground_state": {"method": "r²SCAN+U", "program": "dft", "energy_above_hull_meV_per_atom": 0}, "notes_on_the_results": {"notes": ["By their coarse meshes of k-points, the list's energies can be several meV off.", "Spins are opposed in all of the Fe–Fe pairs at 3.83 Å and in all at 3.94 Å. The spins form alternating (112) layers, 2.7 Å apart. The pairs that F bridges at over 140° are Fe–F–Fe at 3.83 Å (153°) and 3.94 Å (180°), all opposed.", "This is the lowest state found from ten collinear starts. The list's distances and energies, per Fe, are from rougher runs with fewer k-points, on the structure relaxed from parallel spins. With the two compared states relaxed and with the full k-points, this state lies 96 meV per Fe below parallel spins. The list leaves out further states, from −41 up."]}}